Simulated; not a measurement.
{"formula": "SrBi2Ta2O9", "space_group": "Cmc2_1", "property": "surface energy and band edges", "of": {"face": "(1 0 0)", "termination": "half a plane of O, with Bi at 1.25 Å beneath it as cut"}, "method": {"name": "r²SCAN on a slab, with HSE06 for the band edges that are marked so", "program": "dft", "known_error": "In our tests on ten faces, ionisation energies were on average 0.4 eV off in HSE06 and 0.8 in r²SCAN, and up to 1.1 and 1.7 too low (MgO), and seven faces' affinities 0.3 and 0.4 eV off on average, and up to 0.9 and 1.2; the surface energy is untested."}, "notes": ["The band edges are the crystal's own, and leave out the face's states in the gap.", "The cut leaves half of one plane on each side, and a face that ends in a whole plane can have very different values.", "The cut breaks 25.9 Bi–O (2.25 to 2.65 Å) bonds per nm², for the two new faces together.", "The slab is bare and stoichiometric. A learned potential (PET-OMat) chose its cut and starting positions, from which r²SCAN relaxed it, with its middle held. A reconstruction may have been missed.", "The values leave out spin–orbit coupling."], "values": {"surface_energy_J_per_m2": 0.95, "ionisation_energy_eV": 7.95, "electron_affinity_eV": 5.01, "ionisation_energy_hse06_eV": 8.57, "electron_affinity_hse06_eV": 4.8, "gap_at_face_eV": 2.67, "filled_surface_states_above_valence_top_eV": 0.28, "tensile_surface_stress_averaged_over_directions_N_per_m": -0.8, "outer_atoms_move_out_from_slab_middle_A": {"O": 0.01}}, "measured": ["Measured on SrBi2Ta2O9 (Cmc21): electron affinity 3.4 eV (film, XPS)."], "structure": {"cell": {"a": 25.135, "b": 5.552, "c": 5.558}, "sites": [["Sr", "4a", 0, 0.2479, 0], ["Bi", "8b", 0.1999, 0.2819, 0.0868], ["Ta", "8b", 0.0833, 0.2521, 0.497], ["O", "4a", 0, 0.2068, 0.4828], ["O", "8b", 0.0675, 0.491, 0.7453], ["O", "8b", 0.0836, 0.0133, 0.2252], ["O", "8b", 0.1567, 0.3169, 0.4772], ["O", "8b", 0.2502, 0.0203, 0.2955]], "relaxed_in": "r²SCAN", "starting_structure": "a measured one from the Crystallography Open Database", "slab": {"atoms": 56, "thickness_A": 25.1, "surface_cell": {"a": 5.55, "b": 5.56, "gamma": 90.0}}}, "ground_state": {"method": "r²SCAN", "program": "dft", "energy_above_hull_meV_per_atom": 0, "magnetic_order": "none"}, "notes_on_the_results": {"notes": ["The remaining notes are on the crystal's structure and ground state.", "Without spin–orbit coupling, a wide gap in r²SCAN of an oxide of Bi is typically within about 10% of the measured edge of absorption."]}, "run_times": {"this_property": ["The learned potential PET-OMat, first guess at the structure, which DFT may not use (28 atoms): 12 s on 4 vCPUs (AMD EPYC).", "The learned potential PET-OMat, screening and relaxations of candidate slabs, 5 runs: from 1.7 min (at most 128 atoms, 1 face) to 11 min (at most 128 atoms, 13 faces) on 16 vCPUs (AMD EPYC), summing to 24 min.", "r²SCAN relaxation in a fixed cell, 6 runs (cell with vacuum): from 48 s (28 atoms, 9 k-points, 8 steps) to 16 min (84 atoms, 6 k-points, 13 steps) on 16 vCPUs, summing to 48 min.", "r²SCAN single point, 7 runs (cell with vacuum): from 34 s (56 atoms, 16 k-points) to 9.6 min (140 atoms, 6 k-points) on 16 vCPUs, summing to 23 min.", "r²SCAN single point, 8 runs: from 40 s (28 atoms, 40 k-points) to 1.9 min (56 atoms, 3 k-points, cell with vacuum) on 4 vCPUs (Intel Xeon), summing to 8.8 min.", "r²SCAN single point with band energies, 3 runs (cell with vacuum): from 3.5 min (56 atoms, 16 k-points, bands at 28 k-points) to 10 min (84 atoms, 8 k-points, bands at 18 k-points) on 16 vCPUs, summing to 19 min.", "r²SCAN single point with band energies (28 atoms, 36 k-points, bands at 1 k-point): 37 s on 4 vCPUs (Intel Xeon).", "HSE06 single point, 4 runs: from 96 s (28 atoms, 36 k-points) to 47 min (56 atoms, 3 k-points, cell with vacuum) on 16 vCPUs, summing to 67 min.", "Together these used 49 vCPU-hours.", "These runs were for 5 cuts of its faces together."]}}